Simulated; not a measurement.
{"formula": "KHg2(SO3)Cl3", "space_group": "Cmc2_1", "property": "band gap under pressure", "method": {"name": "r²SCAN+rVV10, from cells of slightly less and more volume with the shape and atoms relaxed, at 0 K", "program": "dft", "known_error": "In our tests of r²SCAN on nine mostly stiff crystals without moments, the gap's dE/d ln V was on average 1.0 eV from the measured one and its dE/dP 7 meV per GPa, though a soft crystal's error per GPa can be many times that."}, "notes": ["Its molecules, chains or layers are only weakly bound to one another, so the modulus, and any slope per GPa, is rough.", "The slopes leave out spin–orbit coupling, which can change them.", "The remaining notes are on the crystal's structure and ground state.", "The gap in r²SCAN+rVV10 is typically 20 to 30% too narrow, by our tests."], "caution": "Some of these results are doubtful; see the notes after them.", "structure": {"cell": {"a": 5.812, "b": 21.421, "c": 6.776}, "sites": [["K", "4a", 0, 0.2359, 0], ["Hg", "4a", 0, 0.06, 0.4668], ["Hg", "4a", 0, 0.4001, 0.3641], ["S", "4a", 0, 0.1682, 0.5502], ["Cl", "4a", 0, 0.0522, 0.9426], ["Cl", "4a", 0, 0.3448, 0.6578], ["Cl", "4a", 0, 0.4645, 0.0849], ["O", "4a", 0, 0.2073, 0.3743], ["O", "8b", 0.2092, 0.1775, 0.671]], "relaxed_in": "r²SCAN+rVV10", "starting_structure": "a calculated one from the Materials Project"}, "values": {"gap_slope_with_pressure_meV_per_GPa": -14.6, "gap_slope_with_log_volume_eV": 0.27, "least_direct_gap_slope_with_log_volume_eV": 0.07, "hydrostatic_bulk_modulus_GPa": 18.7}, "ground_state": {"method": "r²SCAN+rVV10", "program": "dft", "energy_above_hull_meV_per_atom": 55, "band_gap_eV": 3.08, "band_gap_with_spin_orbit_eV": 3.08, "magnetic_order": "none"}, "notes_on_the_results": {"notes": ["With 2% less and more volume (steps of 0.02 in ln V), and the shape and atoms relaxed, the pressure changes by +0.40 and −0.35 GPa, which is a bulk modulus of 18.7 GPa. Each 1% of volume changes a by 0.45%, b by 0.25% and c by 0.29%.", "The r²SCAN+rVV10 gap changes by −5 meV when squeezed and by +6 meV when stretched, so dE/d ln V is 0.27 eV and dE/dP is −14.6 meV per GPa.", "The least direct gap changes by −2 meV when squeezed and by +1 meV when stretched, so its dE/d ln V is 0.07 eV and its dE/dP is −3.9 meV per GPa.", "A slope of under 1 eV in the volume is within the method's error, so even its sign is unsure."]}, "run_times": {"this_property": ["r²SCAN+rVV10 relaxation in a fixed cell, 6 runs (20 atoms, 100 k-points): from 16 s (1 step) to 62 s (4 steps) on 16 vCPUs, summing to 4.3 min.", "r²SCAN+rVV10 single point with band energies, 3 runs (20 atoms, bands at 52 k-points): from 16 s (24 k-points) to 17 s (36 k-points) on 16 vCPUs (AMD EPYC), summing to 49 s.", "Together these used 83 vCPU-minutes."]}}